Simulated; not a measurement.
{"formula": "BiGa2IrO8", "space_group": "Cmmm", "property": "altermagnetism and spin splitting", "method": {"name": "r²SCAN", "program": "dft", "known_error": "Its classing of a given order agreed with a second analysis for all 137 antiferromagnets in our tests, so it is as sure as the calculated order and structure."}, "notes": ["The values leave out spin–orbit coupling.", "The remaining notes are on the crystal's structure and ground state.", "The magnetic orders were compared without spin–orbit coupling, which is strong on Ir, and can change which is lowest.", "r²SCAN can choose the wrong magnetic order, or give one to a crystal that really has none."], "caution": "The crystal's structure or ground state is in some doubt; see the notes after the results.", "values": {"is_altermagnet": false, "largest_spin_moment_within_a_sphere_μB": 0.79}, "structure": {"cell": {"a": 6.463, "b": 6.55, "c": 6.286}, "sites": [["Bi", "2a", 0, 0, 0], ["Ga", "4l", 0, 0.5, 0.2556], ["Ir", "2d", 0, 0, 0.5], ["O", "4g", 0.3195, 0, 0], ["O", "4h", 0.2997, 0, 0.5], ["O", "8n", 0, 0.1985, 0.2683]], "relaxed_in": "r²SCAN", "starting_structure": "a calculated one from the Alexandria database"}, "ground_state": {"method": "r²SCAN", "program": "dft", "energy_above_hull_meV_per_atom": 35, "magnetic_order": "antiferromagnetic"}, "notes_on_the_results": {"notes": ["In the calculated order, spins are opposed in all of the Ir–Ir pairs at 4.60 Å and in all at 6.29 Å. The real crystal's pattern can be another.", "It isn't an altermagnet, since a translation takes one spin's atoms to the other's, which makes the two spins' bands the same at every k-point. None of the orders that were searched is one.", "The remaining notes are on the crystal's structure and ground state.", "Without a U, the gap in r²SCAN of a compound with moments on an open d shell can be several times too narrow."]}}